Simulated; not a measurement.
{"formula": "C12H11I2N2ORh", "space_group": "P-1", "property": "relaxed structure and formation energy", "method": {"name": "r²SCAN+rVV10", "program": "dft", "known_error": "On molecular and organic crystals with hydrogen in our tests, none with a Hubbard U, it put 14 formation energies 0.1 eV per atom below their measured enthalpies, and made volumes 5% too small, on average. Its competing phases and elements may have used any of our builds. Put on one zero, their energies agreed within 0.13 meV per atom in nine of ten, but about one magnetic run in fifty ended in another state."}, "notes": ["The values with spin–orbit coupling rest on a further run, with no atom moved. All the others leave it out.", "The hull is built from a list of measured and predicted phases of these elements, in the same method. Most of those were relaxed by a learned potential and then loosely by DFT, which in a few left the potential's cell as it was.", "In our tests the cohesive energies of 22 transition metals missed by 0.4 eV per atom on average, and a compound carries its elements' errors in proportion.", "The formation energy leaves out zero-point energy, which matters with so much hydrogen.", "The cohesive energy is relative to free atoms, and not to free molecules.", "An organic compound can lie far above the hull and still keep, since its bonds change only over high barriers.", "The groups are judged by their atoms' distances, and leave out bonds to metals.", "A label such as N1 counts that element's sites, in the structure's order.", "The formation energy is relative to N₂ molecules, H₂ molecules, fcc Rh, graphite, O₂ molecules and solid I₂.", "Our list of phases has no other structure of this formula, so none was compared.", "In a crystal of molecules, the gap in r²SCAN+rVV10 was typically 35 to 45% narrower than by G₀W₀ in our tests.", "With spin–orbit coupling a gap in r²SCAN+rVV10 is usually too narrow, so it needn't be nearer the real one than the gap without."], "structure": {"cell": {"a": 6.939, "b": 8.391, "c": 13.404, "alpha": 73.81, "beta": 82.06, "gamma": 75.06}, "sites": [["N", "2i", 0.1052, 0.2327, 0.1567], ["N", "2i", 0.1628, 0.8031, 0.6845], ["H", "2i", 0.0156, 0.3534, 0.8407], ["H", "2i", 0.1766, 0.0827, 0.4103], ["H", "2i", 0.238, 0.6597, 0.0098], ["H", "2i", 0.2702, 0.3736, 0.7427], ["H", "2i", 0.3595, 0.9081, 0.377], ["H", "2i", 0.3075, 0.1217, 0.0534], ["H", "2i", 0.3193, 0.9631, 0.5807], ["H", "2i", 0.3497, 0.1188, 0.2977], ["H", "2i", 0.4, 0.3899, 0.954], ["H", "2i", 0.4212, 0.2734, 0.4711], ["H", "2i", 0.4491, 0.5733, 0.3894], ["Rh", "2i", 0.051, 0.012, 0.2563], ["C", "2i", 0.0111, 0.3774, 0.1861], ["C", "2i", 0.0599, 0.5318, 0.1351], ["C", "2i", 0.1472, 0.6409, 0.7307], ["C", "2i", 0.202, 0.5388, 0.0514], ["C", "2i", 0.239, 0.8594, 0.199], ["C", "2i", 0.2407, 0.2395, 0.0754], ["C", "2i", 0.2617, 0.0321, 0.3468], ["C", "2i", 0.2914, 0.3909, 0.0202], ["C", "2i", 0.2837, 0.5026, 0.7046], ["C", "2i", 0.3138, 0.8308, 0.6137], ["C", "2i", 0.4402, 0.5322, 0.631], ["C", "2i", 0.4563, 0.6986, 0.5853], ["O", "2i", 0.3556, 0.7632, 0.1632], ["I", "2i", 0.0092, 0.264, 0.5944], ["I", "2i", 0.2472, 0.9962, 0.8646]], "relaxed_in": "r²SCAN+rVV10", "before_relaxation": {"source": "a measured one from the Crystallography Open Database", "space_group": "P-1", "cell": {"a": 6.997, "b": 8.432, "c": 13.606, "alpha": 75.4, "beta": 81.48, "gamma": 75.68}, "sites": [["N", "2i", 0.1011, 0.2393, 0.1563], ["N", "2i", 0.1689, 0.7931, 0.6881], ["H", "2i", 0.0217, 0.3656, 0.8463], ["H", "2i", 0.1875, 0.12, 0.3891], ["H", "2i", 0.2304, 0.6453, 0.0183], ["H", "2i", 0.2772, 0.3874, 0.7383], ["H", "2i", 0.3067, 0.9329, 0.3858], ["H", "2i", 0.3103, 0.143, 0.0582], ["H", "2i", 0.3226, 0.9332, 0.5806], ["H", "2i", 0.3596, 0.0886, 0.3001], ["H", "2i", 0.3883, 0.3945, 0.9662], ["H", "2i", 0.4383, 0.2906, 0.4641], ["H", "2i", 0.4561, 0.565, 0.3858], ["Rh", "2i", 0.042, 0.0227, 0.2534], ["C", "2i", 0.0039, 0.3825, 0.1839], ["C", "2i", 0.0484, 0.5343, 0.1333], ["C", "2i", 0.1563, 0.6348, 0.7343], ["C", "2i", 0.1959, 0.5417, 0.0524], ["C", "2i", 0.2359, 0.8654, 0.1962], ["C", "2i", 0.2423, 0.2447, 0.0772], ["C", "2i", 0.2522, 0.0439, 0.3443], ["C", "2i", 0.291, 0.3935, 0.0229], ["C", "2i", 0.291, 0.4987, 0.7068], ["C", "2i", 0.3156, 0.8212, 0.6143], ["C", "2i", 0.4473, 0.5264, 0.6324], ["C", "2i", 0.4572, 0.6876, 0.5869], ["O", "2i", 0.3513, 0.7742, 0.1623], ["I", "2i", 0.0182, 0.2476, 0.604], ["I", "2i", 0.2422, 0.9911, 0.8671]]}}, "values": {"formation_energy_eV_per_atom": -0.117, "energy_above_hull_meV_per_atom": 212, "cohesive_energy_eV_per_atom": 4.92, "band_gap_eV": 2.01, "gap_is_direct": false, "least_direct_gap_eV": 2.06, "density_g_per_cm3": 2.56, "volume_Å3_per_atom": 12.46, "magnetic_order": "none", "formation_energy_with_spin_orbit_eV_per_atom": -0.115, "band_gap_with_spin_orbit_eV": 1.88, "least_direct_gap_with_spin_orbit_eV": 1.91, "covalent_groups_of_non_metals_per_formula_unit": {"C10H8N2": 1, "CH3": 1, "CO": 1}, "dimensions_of_bonding": 0, "is_polar": false, "nearest_neighbours_Å": {"H–C": 1.08, "C–O": 1.14, "N–C": 1.33, "Rh–C": 1.83, "Rh–I": 2.69}, "neighbours": {"N1 and N2": "2 C at 1.33 to 1.36 Å (119 to 120° apart) and 1 Rh at 2.05 to 2.10 Å", "H1, H2, H3, H4, H5, H6, H7, H8, H9, H10 and H11": "1 C at 1.08 to 1.09 Å", "Rh": "2 C at 1.83 and 2.09 Å, 2 N at 2.05 and 2.10 Å and 2 I at 2.69 and 2.82 Å [RhC₂N₂I₂ octahedron, uneven bonds, angles 79 to 99°; 2 more C at 2.90 to 2.92 Å]", "C1 and C3": "1 N at 1.35 to 1.36 Å and 2 C at 1.39 to 1.46 Å", "C2, C4, C8, C9, C11 and C12": "1 H at 1.08 to 1.09 Å and 2 C at 1.39 Å (C–C–C 119 to 120°)", "C5": "1 O at 1.14 Å and 1 Rh at 1.83 Å (O–C–Rh 179°)", "C6 and C10": "1 H at 1.08 Å, 1 N at 1.33 to 1.34 Å and 1 C at 1.39 Å (N–C–C 122°)", "C7": "3 H at 1.09 Å and 1 Rh at 2.09 Å", "O": "1 C at 1.14 Å", "I1 and I2": "1 Rh at 2.69 to 2.82 Å"}, "shortest_distances_of_other_pairs_Å": {"Rh–O": 2.97}, "lowest_mixture_of_other_formulas": [{"formula": "NH4I", "space_group": "P4/nmm", "share_of_atoms": 0.414, "formation_energy_eV_per_atom": -0.499, "structure_is_from": "the Materials Project"}, {"formula": "C", "share_of_atoms": 0.405}, {"formula": "H2O", "space_group": "R-3", "share_of_atoms": 0.103, "formation_energy_eV_per_atom": -1.067, "structure_is_from": "the Materials Project"}, {"formula": "CH4", "space_group": "I-43m", "share_of_atoms": 0.043, "formation_energy_eV_per_atom": -0.258, "structure_is_from": "the Materials Project"}, {"formula": "Rh", "share_of_atoms": 0.035}], "energy_above_that_mixture_meV_per_atom": 212}, "measured": ["Measured at 100 K: a = 6.997 Å, b = 8.432 Å, c = 13.606 Å, α = 75.40°, β = 81.48° and γ = 75.68° (Inorganica Chimica Acta, 2013; COD 1513182). The relaxed volume is 3.6% smaller. In the measured cell, the relaxed fractional coordinates put every atom but H within 0.18 Å of its measured place, and every H within 0.40 Å. A measured place of H is often rough, above all where it was found with X-rays, which hardly see H and put it too near the atom that it is bonded to. One C atom's nearest O in the measured crystal lies at 1.10 Å, and in the relaxed one those two lie 1.14 Å apart. Either the calculation or the measurement may be at fault, since published coordinates are often much less sure than the cell."], "notes_on_the_results": {"notes": ["DFT reaches this structure both by itself and after a learned potential has taken the relaxation's first steps. No distortion of lower symmetry was looked for, except any that an order of spins or orbitals brings, so the crystal may be unstable against one.", "The strongest bonds, judged by their lengths, form separate RhC₁₂ON₂H₁₁I₂ groups, and the shortest contact between those is H–H at 2.46 Å. Between atoms other than H it is C–O at 3.16 Å.", "No moments survive from a start with parallel spins.", "The band gap is indirect, from the zone-boundary point k = (0.5, 0.5, 0.5) to the zone-boundary point k = (0.5, 0, 0.5). The least direct gap lies at the zone-boundary point k = (0.5, 0, 0.5). Here k is in the reciprocal axes of the conventional cell."]}, "run_times": {"relaxation_and_ground_state": ["The learned potential PET-MAD, first guess at the structure, which DFT may not use (58 atoms): 44 s on 4 vCPUs (AMD EPYC).", "r²SCAN+rVV10 single point, 3 runs (58 atoms): from 13 s to 30 s (both of those: 18 k-points, spin-polarised) on 16 vCPUs, summing to 56 s.", "r²SCAN+rVV10 relaxation, 4 runs (58 atoms): from 9 s (18 k-points, 2 steps) to 32 s (18 k-points, 12 steps) on 16 vCPUs (AMD EPYC), summing to 88 s.", "r²SCAN+rVV10 single point with band energies, 3 runs (58 atoms, 18 k-points): from 23 s (bands at 30 k-points) to 1.9 min (bands at 96 k-points) on 16 vCPUs (Intel Xeon), summing to 2.8 min.", "r²SCAN+rVV10+SOC single point with band energies, 2 runs (58 atoms, 12 k-points): 43 s (bands at 13 k-points) and 47 s (with a search for the band edges over many further k-points) on 16 vCPUs (Intel Xeon).", "Together these used 1.8 vCPU-hours."]}}